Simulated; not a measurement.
{"formula": "CeSnCl6", "space_group": "P-31c", "property": "Mössbauer parameters", "of": {"nucleus": "119Sn"}, "method": {"name": "r²SCAN+rVV10", "program": "dft", "known_error": "In our tests its isomer shifts missed 27 measured ones by 0.12 mm/s on average, and its splittings were typically a quarter off, and too large for tin(II)."}, "notes": ["The parameters are for atoms at rest. Velocities are for the γ ray of 23.87 keV. The splitting has the sign of eQVzz, for the excited level's tabulated quadrupole moment Q of −132 mb (Stone, IAEA, INDC(NDS)-0833, 2021).", "The isomer shift is against CaSnO₃ or SnO₂, from the density at the nucleus by a straight line that is fitted to the measured shifts of 27 sites. How well it ranks similar crystals hasn't been tested.", "Spin–orbit coupling is left out, which can move the gradients at and beside Ce and Sn. In our tests it moved some heavy elements' by next to nothing, and Bi's in Bi₂Se₃ by over half."], "caution": "The crystal's structure or ground state is in some doubt; see the notes after the results.", "structure": {"cell": {"a": 6.558, "c": 12.457}, "sites": [["Ce", "2c", "1/3", "2/3", 0.25], ["Sn", "2b", 0, 0, 0], ["Cl", "12i", -0.0026, 0.3445, 0.1276]], "relaxed_in": "r²SCAN+rVV10", "starting_structure": "a calculated one, made by putting other elements into a structure from the Materials Project or the Crystallography Open Database and relaxing it with the learned potential PET-OMat"}, "values": {"sites": {"Sn": {"isomer_shift_mm_per_s": 4.06, "quadrupole_splitting_mm_per_s": 0.03, "Vzz_1e21_V_per_m2": -0.34, "asymmetry": 0, "Vzz_axis": "along c"}}}, "ground_state": {"method": "r²SCAN+rVV10", "program": "dft", "energy_above_hull_meV_per_atom": 115, "magnetic_order": "none"}, "notes_on_the_results": {"notes": ["By Löwdin's projections, Sn's valence shell holds 1.86 s and 1.33 p electrons, of which the p orbital along the axis of Vzz holds 0.45 electrons, and the two across it 0.44 each on average. These counts move charge from anions to cations, so they compare only between sites with like neighbours, and to about 0.03 electron. In our tests an imbalance of under 0.2 electron followed the gradient poorly. In a few test crystals an s electron was worth about +3.6 mm/s of shift, and a p electron −0.4.", "The remaining notes are on the crystal's structure and ground state.", "In r²SCAN+rVV10, a gap as narrow as this crystal's is often half the real one, or less."]}, "run_times": {"this_property": ["r²SCAN+rVV10 single point with electric field gradients (16 atoms, 108 k-points): 76 s on 4 vCPUs (Intel Xeon).", "r²SCAN+rVV10 single point (16 atoms, 108 k-points): 83 s on 4 vCPUs (Intel Xeon).", "Together these used 11 vCPU-minutes."]}}